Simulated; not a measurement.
{"formula": "RbTiO(PO4)", "space_group": "Pna2_1", "property": "point defect", "of": {"defect": "Ba on Rb's site", "site": ["Rb", "4a", 0.1165, 0.7828, 0.2487]}, "method": {"name": "r²SCAN supercell at one k-point, searched from several starting structures in PBEsol, relaxed in VASP, given its energies by single points in our DFT code, corrected for its size, and set against HSE06's band edges", "program": "VASP 6.6.1 for the supercells' structures, with our DFT code for their energies, our DFT code for the band edges and the permittivity, and pydefect 0.10.1 for the correction", "known_error": "Twenty donors' levels were 0.15 eV from measured ones on average, but the seven deeper than 0.1 eV were 0.4 off and the worst 1.4; formation energies were 0.5 eV off for Schottky and Frenkel pairs, nearly all in halides, and a like calculation of neutral oxygen vacancies was 0.8 eV off. All those tests but the oxygen vacancies' had VASP's energies for the supercells, and not our DFT code's. The cells weren't relaxed again in our DFT code, which would usually change the energies only slightly. A capture's relaxation and emission peak are more sensitive to that."}, "notes": ["Charges from +1 to −1 were calculated, in a supercell of 128 atoms whose images lie 12.4 Å apart. There, at one mean-value k-point, away from Γ, VASP relaxed eleven defect structures with PBEsol, and then, with r²SCAN, the best at each charge that the defect held. A relaxation stops, often at its first step in the second functional, once it is predicted to gain under 4 meV more in the first or 8 meV in the second, and that gain is counted. One that runs out of steps may have up to 50 meV left. The size correction (after Kumagai and Oba) uses a static permittivity of 13 to 28 by axis. Of two sites it is on the one that is lowest at a charge of +1, by 0.04 eV in PBEsol. Its other charges were started only there, and on another site its levels may differ.", "Only the nearest neighbours are listed, so longer bonds may be left out. In such a compound of Ti, HSE06's gap may be too wide as well as too narrow, and the levels' depths err with it. The edges' error also passes into the formation energies of charged states, and of those with a shallow or localised carrier.", "The remaining notes are on the crystal's structure and ground state.", "In a wide-gap oxide of Ti, V, Nb, Ta, Mo or W, the gap in r²SCAN is typically 0 to 15% below the measured edge of absorption, by our tests."], "caution": "Some of these results are doubtful; see the notes after them.", "values": {"host_band_gap_eV": 4.79, "stable_charges": [1, 0], "further_charges_may_be_stable": true, "transition_levels": [{"charges": "+1/0", "above_valence_band_eV": 3.74, "below_conduction_band_eV": 1.05, "kind": "electron localised at the defect"}], "formation_energy_with_fermi_level_at_valence_band_top_eV": {"+1": -3.75, "0": 0.0}, "formation_energy_with_fermi_level_in_mid_gap_eV": -1.35, "growth_for_these_energies": {"favours_the_defect": "most", "chemical_potentials_from_elements_at_0_K_eV": {"Ba": -4.05, "Rb": -1.98}, "in_equilibrium_with": ["solid TiO₂ from the Materials Project", "solid RbP₁₁ from the Materials Project", "solid Ba₃(PO₄)₂ from the Materials Project", "solid BaTi(PO₄)₂ from the Materials Project"]}, "unpaired_electrons": {"+1": 0, "0": 1}, "capture_of_a_carrier": {"charge_before": 0, "captures": "hole", "zero_phonon_line_eV": 3.74, "relaxation_energy_eV": 0.96, "mean_phonon_energy_meV": 97, "huang_rhys_factor": 9.9, "classical_barrier_to_nonradiative_capture_eV": 2.03, "emission_peak_if_radiative_eV": 2.79, "emission_width_at_300_K_eV": 0.73}}, "structure": {"cell": {"a": 12.981, "b": 6.525, "c": 10.551}, "sites": [["Rb", "4a", 0.1064, 0.1912, 0], ["Rb", "4a", 0.1165, 0.7828, 0.2487], ["Ti", "4a", 0.1287, 0.4986, 0.5675], ["Ti", "4a", 0.2466, 0.7622, 0.817], ["P", "4a", 0.0004, 0.3351, 0.3123], ["P", "4a", 0.1799, 0.0029, 0.5602], ["O", "4a", 0.0138, 0.4804, 0.4244], ["O", "4a", 0.0139, 0.5388, 0.6894], ["O", "4a", 0.095, 0.8035, 0.8337], ["O", "4a", 0.0978, 0.203, 0.292], ["O", "4a", 0.1133, 0.1922, 0.5887], ["O", "4a", 0.1141, 0.8136, 0.5301], ["O", "4a", 0.2208, 0.4589, 0.4306], ["O", "4a", 0.2227, 0.5511, 0.6837], ["O", "4a", 0.249, 0.4596, 0.1742], ["O", "4a", 0.2488, 0.5438, 0.9449]], "relaxed_in": "r²SCAN", "starting_structure": "a measured one from the Crystallography Open Database"}, "ground_state": {"method": "r²SCAN", "program": "our DFT code", "energy_above_hull_meV_per_atom": 0, "magnetic_order": "none"}, "notes_on_the_results": {"notes": ["Aligned by the mean electrostatic potential, HSE06's valence-band top lies 0.77 eV below r²SCAN's, and its conduction-band bottom 0.50 eV above r²SCAN's, whose gap is 3.52 eV with the supercell's settings. Unless it is said below, a deep level stays put while those edges move, so its depth changes by that edge's shift.", "The formation energies and levels are from single points in our DFT code with r²SCAN, at the same k-point, on the structures that VASP relaxed: the perfect cell's and the defect's at a charge of +1, and also as the trapped electron distorts it. The elements' energies are our DFT code's too, as the chemical potentials are. The structures, the spins, the orbitals that decide which states count and the relaxation that follows a capture are VASP's. So are r²SCAN's own gap and band edges above, and the energy by which the perfect crystal traps a carrier, which therefore compares only roughly with the energies here.", "At the level (+1/0) the electron is localised on a single Ti (one with 6 O neighbours). Its energy is taken from the orbital that it fills, in the distorted cell with that orbital empty, since r²SCAN would spread it out, and moves with the conduction-band bottom from r²SCAN to HSE06. It isn't known whether the defect can turn negative, since no starting structure put a second electron into the first one's distortion.", "At a charge of +1, it has 8 O at 2.72 to 3.00 Å and 1 P at 3.33 Å, where Rb had 8 O at 2.77 to 3.20 Å and 1 P at 3.36 Å. At a charge of 0 the defect has the localised electron. 89% of its orbital is on one Ti. The Ti's 6 bonds to O, of 1.81 to 2.14 Å, lengthen by between 0.04 and 0.12 Å.", "At a charge of 0 the defect can capture a hole from the valence-band top, which frees 3.74 eV. The atoms then move, by 1.6 amu^½ Å in mass-weighted distance, and give 0.96 eV to phonons, so the emission peaks at 2.79 eV. Of that relaxation, 0.34 eV is the correction for the cell's size, mostly for the ions' polarisation beyond it. The motion and its forces are only those within the cell. By the forces that set off that motion, the phonons' mean energy is 97 meV, and so the Huang–Rhys factor is 9.9. That makes the band 0.72 eV wide at half its height in the cold, and 0.73 eV at 300 K. The two states' parabolas cross 2.0 eV up, which is the classical barrier to capture without light. Any error in HSE06's gap passes into these energies. Stiff modes rule the phonons' mean energy, so the Huang–Rhys factor is a lower bound. The hole is taken from its band's edge, though by this method it first traps itself in this crystal, by 0.91 eV, which would lower the zero-phonon line by as much. In our tests in GaN, this method's emission peaks were 0.15 to 0.9 eV too low.", "At a charge of −1 the extra electrons spread widely from each of the search's usual starting structures that settled in PBEsol, whose conduction band lies too low. A DX centre isn't ruled out.", "By this method an electron also traps itself in the perfect crystal, by 0.80 eV, so no more than the rest of its depth binds it to the defect.", "O₂ is taken as no richer than at 1000 K and 1 bar, and all else is at 0 K. With the Fermi level less than 3.75 eV above the valence-band top its energy is below zero, so it would form until it had pushed the Fermi level back."]}, "run_times": {"this_property": ["Our DFT code, r²SCAN single point (64 atoms, 12 k-points): 22 s on 4 vCPUs (AMD EPYC).", "Our DFT code, HSE06 single point (64 atoms, 8 k-points): 4.4 min on 32 vCPUs (Intel Xeon).", "Our DFT code, r²SCAN single point with band energies (64 atoms, 45 k-points, bands at 4 k-points): 23 s on 16 vCPUs (AMD EPYC).", "Our DFT code, r²SCAN DFPT Γ-point phonons, permittivity and Born charges with their ground state (64 atoms, 12 k-points, further k-points of its own for the field's response): 13 min on 16 vCPUs (Intel Xeon).", "pydefect, finite-size charge corrections, 19 runs: 2 to 4 s each on 4 vCPUs, summing to 48 s.", "Our DFT code, r²SCAN single point, 3 runs (128 atoms, 1 k-point): from 1.9 min to 9.0 min (charged cell) on 4 vCPUs (Intel Xeon), summing to 15 min.", "Our DFT code, r²SCAN single point with band energies (64 atoms, 45 k-points, bands at 12 k-points): 3.3 min on 4 vCPUs (Intel Xeon).", "Its runs, timed or not, include those on the perfect crystal, and any on an element, but not those behind its hull of competing phases."]}}